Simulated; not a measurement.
{"formula": "Zr2ON2", "space_group": "P1", "property": "Bader charges", "method": {"name": "r²SCAN, with Bader's analysis of the density", "program": "our DFT code", "known_error": "In our tests on over 100 crystals, our DFT code's and VASP's mean charges of an element differed by 0.01 e in the median, and by about 0.3 e at most, in perchlorates, where our DFT code's match a calculation with all the electrons."}, "notes": ["Sites are numbered by element in the order of the structure's list, and are given only where an element's atoms differ by 0.05 e or more.", "A Bader charge is not an oxidation state: in a salt it's usually smaller, and in an alloy it also counts how the atoms share the space.", "Our own script averages the atoms' charges, and gives any maximum of the density on a bond between two like atoms of a non-metal or metalloid to those atoms.", "The remaining notes are on the crystal's structure and ground state.", "The gap in r²SCAN is typically 20 to 30% too narrow, by our tests."], "structure": {"cell": {"a": 8.784, "b": 8.788, "c": 8.79, "alpha": 109.63, "beta": 109.41, "gamma": 109.35}, "sites": [["Zr", "1a", 0, 0, 0], ["Zr", "1a", 0.0012, 0.4944, 0.5106], ["Zr", "1a", 0.0302, 0.2719, 0.8198], ["Zr", "1a", 0.21, 0.2385, 0.5383], ["Zr", "1a", 0.2387, 0.0142, 0.7858], ["Zr", "1a", 0.2442, 0.5279, 0.2992], ["Zr", "1a", 0.2882, 0.8159, 0.0389], ["Zr", "1a", 0.4627, 0.7696, 0.749], ["Zr", "1a", 0.4892, 0.0564, 0.5672], ["Zr", "1a", 0.5119, 0.5708, 0.0764], ["Zr", "1a", 0.529, 0.2729, 0.3287], ["Zr", "1a", 0.7157, 0.7443, 0.5426], ["Zr", "1a", 0.7391, 0.5291, 0.7797], ["Zr", "1a", 0.7413, 0.0186, 0.2923], ["Zr", "1a", 0.7876, 0.3154, 0.0439], ["Zr", "1a", 0.9616, 0.7697, 0.2564], ["O", "1a", 0.0242, 0.7512, 0.0315], ["O", "1a", 0.2342, 0.5567, 0.0456], ["O", "1a", 0.2908, 0.3005, 0.824], ["O", "1a", 0.4725, 0.4809, 0.2714], ["O", "1a", 0.5227, 0.0641, 0.8366], ["O", "1a", 0.7342, 0.2477, 0.2363], ["O", "1a", 0.7813, 0.2852, 0.7797], ["O", "1a", 0.9894, 0.0372, 0.2551], ["N", "1a", 0.0071, 0.2542, 0.0601], ["N", "1a", 0.0186, 0.5684, 0.2999], ["N", "1a", 0.2052, 0.7559, 0.7557], ["N", "1a", 0.2159, 0.9833, 0.5178], ["N", "1a", 0.2618, 0.49, 0.5256], ["N", "1a", 0.2816, 0.0721, 0.0606], ["N", "1a", 0.4769, 0.3012, 0.5524], ["N", "1a", 0.4851, 0.7976, 0.5154], ["N", "1a", 0.5129, 0.0191, 0.324], ["N", "1a", 0.5205, 0.7866, 0.0185], ["N", "1a", 0.7003, 0.5104, 0.012], ["N", "1a", 0.72, 0.7672, 0.8053], ["N", "1a", 0.7611, 0.7989, 0.3323], ["N", "1a", 0.7878, 0.5335, 0.556], ["N", "1a", 0.974, 0.2637, 0.5613], ["N", "1a", 0.9777, 0.9957, 0.742]], "relaxed_in": "r²SCAN", "starting_structure": "a calculated one from the Materials Project"}, "values": {"mean_charges_e": {"Zr": 2.46, "O": -1.41, "N": -1.75}, "charges_of_unlike_sites_e": {"Zr1": 2.44, "Zr2": 2.43, "Zr3": 2.5, "Zr4": 2.49, "Zr5": 2.46, "Zr6": 2.45, "Zr7": 2.46, "Zr8": 2.43, "Zr9": 2.46, "Zr10": 2.46, "Zr11": 2.45, "Zr12": 2.43, "Zr13": 2.45, "Zr14": 2.46, "Zr15": 2.49, "Zr16": 2.46}, "mean_basin_volumes_Å3": {"Zr": 10.9, "O": 13.6, "N": 14.9}}, "ground_state": {"method": "r²SCAN", "program": "our DFT code", "energy_above_hull_meV_per_atom": 0, "magnetic_order": "none"}, "run_times": {"this_property": ["Our DFT code, r²SCAN single point with Bader charges (40 atoms, 96 k-points): 66 s on 16 vCPUs (AMD EPYC)."]}}